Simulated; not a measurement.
{"formula": "C11H10BF2IN2", "space_group": "P-1", "property": "refractive index and optical absorption", "method": {"name": "r²SCAN+rVV10 by independent particles, moved to HSE06's gap, without excitons, local fields, phonons or spin–orbit coupling", "program": "dft", "known_error": "In our tests on three crystals of molecules or rare-gas atoms the refractive index was 6 to 9% too high, partly because their relaxed cells are denser than the measured ones."}, "notes": ["Local fields, which are strong in a molecule or a molecular ion, would lower the index most along its bonds, and can halve the birefringence. If p, d or f levels of I form a band edge, spin–orbit coupling mixes them, which can brighten a weak or forbidden transition, though not one that parity forbids, and can shrink the spread between polarisations.", "The onsets rest on HSE06's gap, which is too narrow in such crystals, and leave out excitons, which lower a real edge and so take back much of that error, or reverse it. In our two tests, that gap lay 0.3 and 0.4 eV above the measured edge of absorption.", "Coordinates of k are in the reciprocal axes of the conventional cell."], "caution": "The crystal's structure or ground state is in some doubt; see the notes after the results.", "values": {"refractive_index_at_long_wavelengths": 1.99, "electronic_permittivity": 3.97, "refractive_index_at_589_nm": 2.44, "refractive_index_at_589_nm_by_polarisation": {"at 25° from a": 1.65, "at 17° from b": 1.94, "at 36° from c": 3.37}, "birefringence_at_long_wavelengths": 0.838, "birefringence_at_589_nm": 1.724, "abbe_number": null, "onset_of_direct_absorption_at_1_per_μm_eV": 2.4, "onset_above_band_gap_eV": 0.05, "onset_of_direct_absorption_at_10_per_μm_eV": 2.46, "direct_absorption_at_589_nm_per_μm": 0, "efficiency_of_an_ideal_solar_cell_0.5_μm_thick_by_direct_absorption_percent": 12.3}, "structure": {"cell": {"a": 7.241, "b": 8.464, "c": 9.979, "alpha": 95.06, "beta": 93.26, "gamma": 113.36}, "sites": [["C", "2i", 0.0104, 0.1853, 0.3082], ["C", "2i", 0.021, 0.7294, 0.7993], ["C", "2i", 0.0642, 0.448, 0.2427], ["C", "2i", 0.149, 0.4674, 0.3762], ["C", "2i", 0.2597, 0.6172, 0.465], ["C", "2i", 0.3417, 0.6085, 0.59], ["C", "2i", 0.4193, 0.4821, 0.7561], ["C", "2i", 0.4239, 0.3427, 0.8342], ["C", "2i", 0.477, 0.0681, 0.3116], ["C", "2i", 0.4628, 0.7436, 0.693], ["C", "2i", 0.489, 0.3373, 0.2045], ["H", "2i", 0.0347, 0.9515, 0.6854], ["H", "2i", 0.0664, 0.5517, 0.1863], ["H", "2i", 0.2814, 0.7418, 0.4334], ["H", "2i", 0.279, 0.279, 0.8757], ["H", "2i", 0.3164, 0.0041, 0.3255], ["H", "2i", 0.3955, 0.2754, 0.111], ["H", "2i", 0.4473, 0.2428, 0.7697], ["H", "2i", 0.4366, 0.9581, 0.6066], ["H", "2i", 0.5035, 0.0092, 0.2166], ["H", "2i", 0.4563, 0.6047, 0.0827], ["B", "2i", 0.1752, 0.2708, 0.5568], ["N", "2i", 0.1129, 0.3048, 0.414], ["N", "2i", 0.3177, 0.4496, 0.6327], ["I", "2i", 0.1672, 0.8467, 0.9889], ["F", "2i", 0.0048, 0.1989, 0.6277], ["F", "2i", 0.2694, 0.1563, 0.5464]], "relaxed_in": "r²SCAN+rVV10", "starting_structure": "a measured one from the Crystallography Open Database"}, "ground_state": {"method": "r²SCAN+rVV10", "program": "dft", "energy_above_hull_meV_per_atom": 215, "magnetic_order": "none"}, "notes_on_the_results": {"notes": ["Every transition is moved up by 0.52 eV, which makes the least direct gap 2.38 eV, as in HSE06. The band gap in HSE06 is 2.35 eV, and without phonons nothing is absorbed between the two.", "The transition across r²SCAN+rVV10's least direct gap, at a point near k = (0.02, −0.13, 0.44), is weak: its Kane energy 2|p|²/m is 0.03 eV, as a mean over polarisations. The first transition at that point whose mean Kane energy is 1 eV or more lies 0.14 eV higher. But absorption is strong just above that gap, so the transition across the least direct gap doesn't describe the edge.", "Some polarisation reaches 1 per μm at 2.39 eV, and at 2.56 eV all of them do, a spread of 0.17 eV. The first polarisation lies at 33° from c and the last at 47° from b, 85° apart.", "Up to 9 eV, the mean ε₂, smoothed by 0.1 eV, has 6 peaks, of which the lowest in energy and the most prominent are 12 at 2.6 eV, 1.4 at 3.4 eV, 2.2 at 6.8 eV and 3.1 at 8.1 eV.", "The mean index rises by 1.5747 from 656 to 486 nm, for an Abbe number of 0.9, which doesn't count, since the crystal absorbs at or near those wavelengths.", "Sunlight (AM1.5G) offers 8.2 mA/cm² above the band gap of 2.35 eV, of which a film 500 nm thick on a mirror, with no reflection at its front, absorbs 6.5. With only the radiative loss of a perfect absorber with that gap, a film's efficiency would be 12.3%.", "The remaining notes are on the crystal's structure and ground state.", "Its volume ends 5% smaller than in the measured structure from which it began. The calculation leaves out thermal and zero-point expansion.", "In our tests on crystals of molecules, so narrow a gap in r²SCAN+rVV10 was typically 25 to 40% narrower than HSE06's, which may itself be too narrow."]}, "run_times": {"this_property": ["HSE06 single point with band energies (54 atoms, 24 k-points, bands at 6 k-points): 54 s on 32 vCPUs (Intel Xeon).", "r²SCAN+rVV10 single point with independent-particle optics (54 atoms, 40 k-points, 231 bands, k·p interpolation between the k-points): 1.7 min on 16 vCPUs (Intel Xeon).", "r²SCAN+rVV10 single point with independent-particle optics (54 atoms, 40 k-points, 1 k-point for the optics, 71 empty bands): 27 s on 16 vCPUs (AMD EPYC).", "Together these used 64 vCPU-minutes."]}}